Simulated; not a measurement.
{"formula": "HfZnGa6", "space_group": "P4/mmm", "property": "plasma frequency and Fermi velocity", "method": {"name": "r²SCAN", "program": "The DFT code and BoltzTraP2 26.3.1", "known_error": "In our tests on 28 metals, its plasma frequencies missed the measured ones by 13% in the median and were mostly too high, most of all in the magnets Fe and FeSn, at 1.7 and 2.6 times the measured."}, "notes": ["BoltzTraP2 interpolated the bands from 972 irreducible k-points. The sums over the Fermi surface are at 300 K, without spin–orbit coupling. The plasma frequency is Drude's, unscreened. All electrons are taken to have one mean free path λ, which isn't calculated. Correlations that make electrons heavier are left out."], "structure": {"cell": {"a": 5.868, "c": 3.89}, "sites": [["Hf", "1a", 0, 0, 0], ["Zn", "1c", 0.5, 0.5, 0], ["Ga", "2f", 0, 0.5, 0], ["Ga", "4k", 0.2594, 0.2594, 0.5]], "relaxed_in": "r²SCAN", "starting_structure": "a calculated one from the Alexandria database"}, "values": {"plasma_frequency_eV": 5.86, "rms_fermi_velocity_1e5_m_per_s": 8.07, "resistivity_times_mean_free_path_1e-16_ohm_m2": 12.3, "lowest_plasma_frequency_eV": 5.51, "highest_plasma_frequency_eV": 6.5, "resistivity_times_mean_free_path_along_best_axis_1e-16_ohm_m2": 10.2, "resistivity_times_mean_free_path_along_worst_axis_1e-16_ohm_m2": 13.6}, "ground_state": {"method": "r²SCAN", "program": "dft", "energy_above_hull_meV_per_atom": 116, "magnetic_order": "none"}, "notes_on_the_results": {"notes": ["The plasma frequency is 5.51 eV in the ab plane and 6.50 along c, with a root mean square of 5.86. On their own k-mesh, these sums have 0.34 states per eV and atom at the Fermi level.", "The resistivity times λ is 13.6 × 10⁻¹⁶ Ω m² in the ab plane and 10.2 along c, with a harmonic mean of 12.3."]}, "run_times": {"this_property": ["r²SCAN single point with band energies, 2 runs (8 atoms, 320 k-points): 12 s (bands at 69 k-points) and 16 s (bands at 165 k-points) on 4 vCPUs (AMD EPYC).", "r²SCAN single point with band energies, 5 runs (8 atoms, 320 k-points): from 9 s (bands at 378 k-points) to 19 s (bands at 972 k-points) on 16 vCPUs (AMD EPYC), summing to 63 s.", "BoltzTraP2, band interpolation and Boltzmann transport, 4 runs (8 atoms): from 11 s (5 bands, 69 irreducible k-points) to 24 s (6 bands, 972 irreducible k-points) on 4 vCPUs (Intel Xeon), summing to 63 s.", "Together these used 23 vCPU-minutes."]}}